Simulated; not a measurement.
{"formula": "C6H8N2O4S", "space_group": "P2_1/m", "property": "band gap", "method": {"name": "HSE06, without phonons or spin–orbit coupling, but for the values that name the coupling", "program": "dft", "known_error": "In our tests on crystals of molecules or rare-gas atoms, HSE06's gap was 2 to 4.6 eV narrower than our G₀W₀'s and 3.8 narrower than one measured band gap, though 0.3 above one edge of absorption."}, "notes": ["HSE06's band edges were sought on its k-mesh, at points where the ground state's bands lie at or near their edges, and where its own levels pointed to a narrower gap. So a place that symmetry doesn't fix is usually taken from those bands, and is only rough.", "Coordinates of k are in the reciprocal axes of the conventional cell."], "values": {"band_gap_eV": 4.61, "gap_type": "indirect", "valence_top_at": "Γ", "conduction_bottom_at": "near k = (0, 0.33, 0.5)", "least_direct_gap_eV": 4.66, "least_direct_gap_at": "Γ", "band_gap_with_spin_orbit_eV": 4.61}, "structure": {"cell": {"a": 6.328, "b": 6.234, "c": 10.496, "beta": 90.33}, "sites": [["C", "2e", 0.0088, 0.25, 0.0146], ["C", "2e", 0.4039, 0.25, 0.636], ["C", "2e", 0.4822, 0.25, 0.4996], ["C", "2e", 0.5682, 0.25, 0.7428], ["C", "2e", 0.7792, 0.25, 0.182], ["C", "2e", 0.9628, 0.25, 0.2473], ["H", "2e", 0.2305, 0.25, 0.8757], ["H", "2e", 0.622, 0.25, 0.2219], ["H", "2e", 0.6846, 0.25, 0.9838], ["H", "2e", 0.7541, 0.25, 0.5733], ["H", "2e", 0.9588, 0.25, 0.8237], ["H", "2e", 0.99, 0.25, 0.3484], ["H", "4f", 0.3013, 0.1099, 0.6473], ["O", "2e", 0.3603, 0.25, 0.4093], ["O", "2e", 0.5028, 0.25, 0.8556], ["O", "2e", 0.6885, 0.25, 0.483], ["O", "2e", 0.7615, 0.25, 0.7127], ["N", "2e", 0.0712, 0.25, 0.8954], ["N", "2e", 0.8057, 0.25, 0.0513], ["S", "2e", 0.1766, 0.25, 0.1449]], "relaxed_in": "r²SCAN+rVV10", "starting_structure": "a measured one from the Crystallography Open Database"}, "ground_state": {"method": "r²SCAN+rVV10", "program": "dft", "energy_above_hull_meV_per_atom": 169, "band_gap_eV": 3.77, "magnetic_order": "none"}, "notes_on_the_results": {"notes": ["Spin–orbit coupling doesn't change the gap in r²SCAN on this structure, and so is taken not to change HSE06's.", "The remaining notes are on the crystal's structure and ground state.", "Its volume ends 8% smaller than in the measured structure from which it began. The calculation leaves out thermal and zero-point expansion.", "The crystal's relaxation began in space group P2_1 with 42 atoms in the primitive cell, and ended within 0.03 Å of the higher symmetry of space group P2_1/m."]}, "run_times": {"this_property": ["HSE06 single point with band energies (42 atoms, 18 k-points, bands at 7 k-points): 35 s on 16 vCPUs (AMD EPYC).", "r²SCAN single point (42 atoms, 24 k-points): 19 s on 4 vCPUs (AMD EPYC).", "r²SCAN single point (42 atoms, 90 k-points): 18 s on 16 vCPUs (AMD EPYC).", "r²SCAN single point with band energies, 3 runs (42 atoms, 24 k-points): from 12 s (bands at 15 k-points) to 31 s (bands at 73 k-points) on 16 vCPUs (AMD EPYC), summing to 59 s.", "r²SCAN+SOC single point with band energies (42 atoms, 24 k-points, with a search for the band edges over many further k-points): 31 s on 16 vCPUs (AMD EPYC).", "Together these used 39 vCPU-minutes.", "Of these, the runs added for a study of the band edges with spin–orbit coupling (methods run: r²SCAN, r²SCAN+SOC) used 30 vCPU-minutes.", "A calculation may also rest on runs that weren't added for it."]}}